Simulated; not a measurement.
{"formula": "InGa3O6", "space_group": "Cm", "property": "barrier to an ion's migration", "of": {"ion": "O", "charge": -2, "mechanism": "vacancy", "path": "the easiest"}, "method": {"name": "a search for hops in the learned potential PET-MAD, which gave no path to be calculated in r²SCAN", "program": "UPET 0.3.1 and ASE 3.30", "known_error": "For doubly charged ions in crystals without moments we have compared only four barriers with measurements, which plain r²SCAN missed by 0.1 to 0.3 eV, three of them too low."}, "notes": ["Within one search, any second potential only recalculates the energies, with no atom moved, and its figures aren't given here.", "The remaining notes are on the crystal's structure and ground state.", "The gap of an oxide of Zn, Cd, In or tetravalent Sn in r²SCAN is often half the real one."], "caution": "Some of these results are doubtful; see the notes after them.", "values": {"barrier_eV": null}, "structure": {"cell": {"a": 11.506, "b": 3.174, "c": 6.763, "beta": 109.02}, "sites": [["In", "2a", 0, 0, 0], ["Ga", "2a", 0.2506, 0, 0.656], ["Ga", "2a", 0.4943, 0, 0.5226], ["Ga", "2a", 0.7876, 0, 0.2452], ["O", "2a", 0.3602, 0, 0.9164], ["O", "2a", 0.3065, 0, 0.4133], ["O", "2a", 0.6669, 0, 0.5822], ["O", "2a", 0.6329, 0, 0.074], ["O", "2a", 0.9572, 0, 0.291], ["O", "2a", 0.9924, 0, 0.6826]], "relaxed_in": "r²SCAN", "starting_structure": "a calculated one from the Alexandria database"}, "ground_state": {"method": "r²SCAN", "program": "dft", "energy_above_hull_meV_per_atom": 96, "magnetic_order": "none"}, "notes_on_the_results": {"notes": ["No barrier is given, since in the learned potential PET-MAD the atoms round the vacancy rearrange too far for it to be followed from site to site, which can be a sign that the crystal itself is unstable. That rests on structures that the potential relaxed and DFT didn't.", "The remaining notes are on the crystal's structure and ground state.", "The crystal's relaxation moved far from the starting structure."]}, "run_times": {"this_property": ["The learned potential PET-MAD, relaxations and nudged elastic bands for a vacancy's hops, unfinished (59 atoms): 2.4 min on 16 vCPUs (AMD EPYC)."]}}